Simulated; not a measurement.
{"material": "amorphous Si₃N₄", "defect": "I in place of N", "method": "These results are calculated by density functional theory, in the hybrid HSE06 unless a key names another functional. The film is modelled by 6 periodic cells, with no surface, which were chosen from 32 for a low energy, a wide gap and few dangling bonds. First learned NEP potentials quenched them from the melt at about 20 K/ps and a chosen density, with springs against gas molecules, and the learned PET-MAD-S 1.6 annealed those. r²SCAN then aged each by keeping whichever of over 100 local disturbances lowered it, and r²SCAN+rVV10 relaxed it to zero stress. Plain r²SCAN then relaxed its atoms once more. Each site is a random N atom of a cell. The film only relaxes about the defect, and isn't melted or annealed with it, so an impurity that was there during growth may be bonded otherwise. Our plane-wave PAW DFT code relaxed each charge at fixed volume and spin, first in r²SCAN (500 eV) from distorted starts and from the neighbouring charges' structures, and then in HSE06 (450 eV) from the best of those, at Γ. Spin–orbit coupling and zero-point motion are left out. Charged cells have Kumagai and Oba's correction, and vertical levels that of Gake et al., both in our own code, with the film's dielectric constants from perturbation theory in r²SCAN, at Γ in one to three of its cells.", "known_error": "In our tests, mostly on vacancies, H and main-group guests in oxides and nitrides, a site's thermodynamic level in HSE06 moved by 0.05 eV in VASP at the same structures (root mean square), by 0.2 in a cell four times as large, and by 0.2 with 60% more starts, which moved a mean of six sites by 0.1. Most hardly moved, and a few by 1 eV or more. Those starts moved HSE06's vertical levels by 0.4 eV, and formation energies in both HSE06 and r²SCAN by 0.2, apart from two sites in Si₃N₄. Where we compared them, HSE06's gaps of such cells lay from about 1.5 eV under measured ones (SiO₂ and AlN) to about 1 over (Nb₂O₅), so whether a level near an edge is in a real film's gap isn't settled.", "check_against_measurements": "We found no measured level of an identified defect in an amorphous nitride. In HSE06, eleven vertical levels in amorphous oxides were 0.9 eV from measured absorption, photoemission and detrapping energies (root mean square), which misses our bar of 0.6, though an absorption also has the attraction that these leave out. The error in a change was 1.2 eV, against 2.1 for predicting none. HSE06's thermodynamic levels in two silicate glasses failed against redox potentials in melts: under 80% of pairs were in order, and changes were worse than predicting none. A melt compensates each charge and these cells don't, and the errors follow the defect's charge, by about 1 eV for each unit.", "warnings": ["Some of these results are doubtful; see the notes after them."], "definitions": "A level is the Fermi level at which two relaxed charges are equal in energy, whatever barrier lies between them. A vertical level keeps the atoms of its first charge, and has no attraction between electron and hole. Each method's edges are its own highest filled and lowest empty levels of the same cell with nothing added. They can be tail states, and they and the film's own traps can lie on the miscoordinated atoms that a fast quench leaves. U is the level at which a charge gains an electron less that at which it loses one. It is given only at sites where every carrier is on or beside the defect, so its mean needn't be the difference of the mean levels. A carrier counts as spread if under about half of it lies in a sphere of 15 atoms' volume. So small a cell can't hold a shallow, hydrogen-like state. A state with no unpaired electron is spin-restricted. Each method has its own state of each charge, which is the lowest that it found, except that one with a spread carrier has to be 0.7 eV lower to count, and one with a carrier trapped elsewhere 0.5 eV. Charges that weren't tried can be lower, as the film itself can trap further carriers. A bond is any contact within 0.45 Å of the covalent radii's sum that no third atom bridges at over 80°. Formation energies have the Fermi level at the method's own valence edge, and exchange atoms with solid I₂ and N₂ molecules. They leave out what the glass itself gained, where undoing the defect shows a gain. An atom's spin or share is that in its Voronoi cell.", "charges_tried": ["+2", "+1", "0", "−1"], "site": "2 of 6", "place_angstrom": [8.9, 1.53, 7.37], "bonds_of_the_N_that_was_there_in_r2scan": "Si at 1.67, Si at 1.76, Si at 1.76 Å", "the_host_cells_atoms_by_number_of_bonds_in_r2scan": {"N": {"2": 1, "3": 60, "4": 3}, "Si": {"4": 46, "5": 2}}, "structure_before_relaxing_made_from_the_r2scan_host": {"lattice_angstrom": [[10.619, -0.158, -0.106], [-0.158, 10.69, -0.141], [-0.106, -0.141, 10.479]], "positions_angstrom": {"N1": [0.55, 4.46, 7.62], "N2": [4.6, 6.64, 1.6], "N3": [0.06, 0.04, 9.48], "N4": [8.17, 7.61, 5.54], "N5": [5.01, 1.41, 7.91], "N6": [9.99, 6.92, 7.73], "N7": [3.79, 0.19, 2.84], "N8": [1.54, 6.43, 2.78], "N9": [5.34, 2.45, 2.53], "N10": [9.63, 4.79, 9.61], "N11": [8.57, 9.39, 0.23], "N12": [2.85, 2.61, 3.83], "N13": [8.96, 4.4, 1.33], "N14": [6.06, 8.9, 1.23], "N15": [9.39, 5.34, 3.94], "N16": [0.97, 1.73, 7.36], "N17": [7.3, 2.91, 9.3], "N18": [1.65, 4.62, 5.12], "N19": [2.07, 8.1, 8.61], "N20": [0.48, 9.07, 1.73], "N21": [0.34, 3.34, 2.8], "N22": [2.88, 5.61, 7.9], "N23": [4.03, 3.67, 6.18], "N24": [1.42, 6.94, 6.08], "N25": [4.28, 9.87, 5.14], "N26": [3.47, 9.45, 0.34], "N27": [5.15, 1.53, 4.97], "N28": [1.36, 10.52, 4.1], "N29": [-0.05, 8.21, 4.43], "N30": [8.09, 2.64, 3.16], "N31": [10.11, 2.69, 4.92], "N32": [9.4, 1.93, 0.3], "N33": [3.03, 3.09, 8.62], "N34": [6.72, 2.96, 6.47], "N35": [8.3, 8.12, 2.8], "N36": [1.63, 1.11, 1.49], "N37": [6.93, 7.29, 7.66], "N38": [3.98, 5.3, 3.74], "N39": [2.85, 8.22, 4.15], "N40": [4.43, 7.19, 9.51], "N41": [4.89, 9.41, 8.45], "N42": [5.58, 4.73, 8.1], "N43": [5.77, 7.71, 4.06], "N44": [2.2, 6.57, 0.4], "N45": [4.1, 1.62, 0.25], "N46": [9.72, 0.06, 5.54], "N47": [6.36, 5.55, 5.37], "N48": [7.35, 0.08, 9.34], "N49": [6.81, -0.2, 6.52], "N50": [6.74, 5.3, 2.7], "N51": [0.83, 9.57, 6.78], "N52": [9.88, 0.44, 2.74], "N53": [7.0, 0.95, 1.13], "N54": [2.98, 3.95, 1.55], "N55": [4.83, 7.48, 6.45], "N56": [7.17, 5.92, -0.07], "N57": [9.87, 6.99, 0.83], "N58": [8.34, 4.55, 7.32], "N59": [5.41, 4.22, 0.36], "N60": [8.78, 9.35, 7.65], "N61": [2.68, 0.18, 8.81], "N62": [6.59, 10.54, 3.47], "N63": [0.72, 2.88, 10.04], "Si64": [0.19, 9.79, 5.16], "Si65": [4.62, 8.1, 0.63], "Si66": [0.58, 10.62, 2.52], "Si67": [3.36, 0.32, 1.18], "Si68": [1.91, 2.86, 2.38], "Si69": [5.16, 2.37, 6.41], "Si70": [6.01, 0.01, 8.06], "Si71": [3.22, 4.07, 4.69], "Si72": [8.54, 7.73, 7.23], "Si73": [5.89, 0.03, 5.09], "Si74": [6.84, 1.52, 2.72], "Si75": [4.31, 8.19, 5.04], "Si76": [7.69, 1.59, 10.31], "Si77": [8.51, -0.06, 6.72], "Si78": [5.98, 5.63, 1.19], "Si79": [5.6, 5.83, 3.87], "Si80": [3.21, 9.35, 9.07], "Si81": [0.13, 4.29, 4.31], "Si82": [1.45, 7.29, 4.33], "Si83": [6.7, 8.83, 2.92], "Si84": [3.69, 1.57, 9.02], "Si85": [9.71, 1.98, 3.33], "Si86": [8.93, 9.93, 9.21], "Si87": [9.95, 3.58, 0.15], "Si88": [8.23, 4.39, 2.87], "Si89": [1.65, 5.39, 6.66], "Si90": [4.47, 3.08, 1.15], "Si91": [3.94, 4.32, 7.79], "Si92": [1.3, 3.11, 8.44], "Si93": [10.22, 1.64, 6.21], "Si94": [6.99, 10.07, 0.37], "Si95": [4.25, 1.71, 3.57], "Si96": [9.39, 8.5, 1.46], "Si97": [3.05, 5.73, 2.02], "Si98": [9.09, 7.19, 4.14], "Si99": [6.51, 7.19, 5.89], "Si100": [0.37, 1.46, 0.15], "Si101": [1.14, 0.17, 8.07], "Si102": [8.85, 5.76, 0.32], "Si103": [7.93, 2.86, 7.65], "Si104": [2.77, 6.66, 9.3], "Si105": [0.94, 7.31, 1.36], "Si106": [5.31, 7.75, 8.09], "Si107": [6.71, 4.64, 6.7], "Si108": [2.96, 9.94, 4.0], "Si109": [6.38, 4.36, 9.57], "Si110": [0.9, 7.96, 7.35], "Si111": [9.78, 5.19, 8.0], "I112": [8.9, 1.53, 7.37]}}, "gap_in_hse06_ev": 4.48, "gap_in_r2scan_ev": 3.59, "levels": [{"charges": "+2/+1", "above_valence_edge_in_hse06_ev": 1.98, "below_conduction_edge_in_hse06_ev": 2.5, "above_valence_edge_in_r2scan_ev": 1.39, "notes_on_hse06": ["Here a carrier lies mainly on the film's atoms beyond the defect's first neighbours at charge +1, in a trap that the film has anyway or that the defect made."]}, {"charges": "+1/0", "above_valence_edge_in_hse06_ev": 1.84, "below_conduction_edge_in_hse06_ev": 2.64, "above_valence_edge_in_r2scan_ev": 1.3, "notes_on_hse06": ["Here a carrier lies mainly on the film's atoms beyond the defect's first neighbours at charge +1, in a trap that the film has anyway or that the defect made."]}, {"charges": "0/−1", "above_valence_edge_in_hse06_ev": 3.2, "below_conduction_edge_in_hse06_ev": 1.28, "above_valence_edge_in_r2scan_ev": 2.48, "notes_on_hse06": ["Here the spin changes on the atoms beside the I, and hardly on the I itself."]}, {"charges": "+2/0", "above_valence_edge_in_hse06_ev": 1.91, "below_conduction_edge_in_hse06_ev": 2.57, "above_valence_edge_in_r2scan_ev": 1.34}], "vertical_levels": [{"from_charge": "−1", "to_charge": "0", "above_valence_edge_in_hse06_ev": 1.42, "below_conduction_edge_in_hse06_ev": 3.06}], "states_in_hse06": [{"charge": "+2", "unpaired_electrons": 0, "lowest_of_the_charges_tried_at_fermi_levels": "below 1.91 eV", "formation_energy_in_r2scan_ev": 4.34, "correction_included_in_hse06_ev": 1.27, "bonds_of_the_added_I": "Si at 2.35 Å", "unpaired_electrons_tried_in_either_method": [0], "starts": {"HSE06": 1, "r²SCAN": 10}, "largest_force_ev_per_angstrom": 0.015, "relaxed_positions_of_atoms_that_moved_over_0.15_angstrom": {"N4": [8.14, 8.02, 5.62], "N5": [5.2, 1.53, 7.82], "N10": [9.43, 4.88, 9.53], "N13": [9.11, 4.47, 1.39], "N15": [9.17, 4.98, 4.15], "N17": [7.55, 3.04, 10.04], "N21": [0.32, 3.05, 2.95], "N27": [5.32, 1.57, 4.91], "N30": [8.08, 2.53, 3.03], "N31": [9.86, 2.91, 5.32], "N32": [9.46, 1.82, 0.66], "N34": [6.94, 3.36, 5.95], "N42": [5.71, 4.5, 8.18], "N47": [6.37, 5.76, 5.43], "N52": [9.84, 0.16, 2.66], "N53": [6.99, 0.77, 1.25], "N58": [8.48, 5.05, 6.93], "N59": [5.27, 4.31, 0.36], "N63": [0.45, 2.88, 9.9], "Si69": [5.46, 2.55, 6.26], "Si72": [8.55, 7.6, 7.39], "Si76": [7.66, 1.48, 10.53], "Si77": [8.43, -0.87, 6.34], "Si81": [0.15, 4.04, 4.36], "Si85": [9.56, 1.79, 2.48], "Si87": [9.54, 3.54, -0.06], "Si93": [10.16, 1.5, 6.18], "Si98": [9.01, 7.49, 4.17], "Si99": [6.42, 7.36, 5.9], "Si103": [8.53, 3.96, 5.56], "Si107": [6.74, 4.86, 6.83], "Si109": [6.45, 4.31, 9.74], "I112": [8.57, 1.95, 7.84]}}, {"charge": "+1", "unpaired_electrons": 1, "carriers": "some trapped elsewhere in the film", "formation_energy_in_r2scan_ev": 5.72, "correction_included_in_hse06_ev": 0.69, "bonds_of_the_added_I": "Si at 2.35, Si at 2.85 Å", "atoms_with_most_spin": [{"atom": "Si98", "spin": 0.59, "from_the_added_atom_angstrom": 6.3, "bonds": "N at 1.72, N at 1.73, N at 1.83 Å"}, {"atom": "N15", "spin": 0.12, "from_the_added_atom_angstrom": 4.7, "bonds": "Si at 1.73, Si at 1.77, Si at 1.80 Å"}], "other_minima": [{"uncorrected_energy_over_this_in_hse06_ev": 1.62, "unpaired_electrons": 1, "carriers": "on or beside the defect"}], "unpaired_electrons_tried_in_either_method": [1], "starts": {"HSE06": 2, "r²SCAN": 21}, "largest_force_ev_per_angstrom": 0.04, "relaxed_positions_of_atoms_that_moved_over_0.15_angstrom": {"N4": [8.11, 8.13, 5.63], "N5": [5.2, 1.54, 7.84], "N10": [9.43, 4.91, 9.55], "N13": [9.12, 4.47, 1.4], "N15": [9.19, 4.69, 4.15], "N17": [7.54, 3.05, 10.05], "N18": [1.62, 4.47, 5.14], "N21": [0.32, 2.98, 2.95], "N30": [8.06, 2.47, 3.0], "N31": [9.91, 2.79, 5.39], "N32": [9.45, 1.81, 0.65], "N34": [6.93, 3.31, 5.94], "N35": [8.26, 8.38, 2.8], "N42": [5.72, 4.51, 8.17], "N47": [6.39, 5.75, 5.44], "N52": [9.86, 0.12, 2.61], "N53": [6.96, 0.75, 1.23], "N58": [8.49, 4.96, 6.92], "N59": [5.26, 4.31, 0.36], "N63": [0.46, 2.89, 9.93], "Si69": [5.44, 2.54, 6.28], "Si72": [8.55, 7.66, 7.39], "Si74": [6.72, 1.4, 2.75], "Si76": [7.64, 1.48, 10.53], "Si77": [8.41, -0.84, 6.34], "Si81": [0.11, 3.93, 4.38], "Si85": [9.55, 1.74, 2.46], "Si87": [9.53, 3.55, -0.05], "Si88": [8.2, 4.26, 2.8], "Si93": [10.21, 1.44, 6.26], "Si96": [9.46, 8.69, 1.5], "Si98": [8.97, 7.54, 4.13], "Si99": [6.46, 7.37, 5.9], "Si103": [8.55, 3.83, 5.56], "Si107": [6.77, 4.82, 6.81], "Si109": [6.45, 4.32, 9.74], "I112": [8.59, 1.94, 7.88]}}, {"charge": "0", "unpaired_electrons": 0, "carriers": "on or beside the defect", "lowest_of_the_charges_tried_at_fermi_levels": "above 1.91 eV and below 3.20 eV", "formation_energy_in_r2scan_ev": 7.02, "bonds_of_the_added_I": "Si at 2.48, Si at 2.62, Si at 2.94 Å", "shortest_new_or_shortened_unbridged_contacts_between_the_films_cations": ["Si64–Si93 at 2.36 Å"], "unpaired_electrons_tried_in_either_method": [0, 2], "starts": {"HSE06": 1, "r²SCAN": 38}, "largest_force_ev_per_angstrom": 0.027, "relaxed_positions_of_atoms_that_moved_over_0.15_angstrom": {"N1": [0.65, 4.6, 7.72], "N4": [8.09, 7.74, 5.61], "N5": [5.2, 1.54, 7.87], "N10": [9.47, 4.93, 9.56], "N15": [9.17, 4.69, 4.16], "N16": [1.2, 1.82, 7.51], "N17": [7.64, 3.02, 9.86], "N20": [0.61, 9.03, 1.63], "N21": [0.33, 3.02, 2.92], "N22": [3.0, 5.64, 7.81], "N28": [1.44, 10.61, 3.97], "N29": [0.04, 8.43, 4.41], "N30": [8.08, 2.45, 3.01], "N31": [10.05, 2.85, 5.41], "N32": [9.45, 1.82, 0.63], "N34": [6.98, 3.23, 5.97], "N35": [8.26, 8.37, 2.79], "N42": [5.74, 4.5, 8.16], "N46": [9.26, -0.63, 5.11], "N49": [6.73, -0.33, 6.51], "N52": [9.9, 0.15, 2.56], "N53": [6.97, 0.77, 1.19], "N58": [8.52, 4.86, 6.96], "N63": [0.45, 2.93, 9.97], "Si64": [0.24, 10.15, 5.18], "Si66": [0.7, 10.54, 2.42], "Si69": [5.45, 2.52, 6.29], "Si74": [6.74, 1.38, 2.74], "Si76": [7.67, 1.48, 10.46], "Si77": [8.42, -0.49, 6.52], "Si81": [0.12, 4.02, 4.34], "Si85": [9.57, 1.76, 2.44], "Si87": [9.53, 3.56, -0.07], "Si88": [8.19, 4.25, 2.81], "Si92": [1.35, 3.23, 8.53], "Si93": [10.85, 1.52, 6.03], "Si96": [9.46, 8.64, 1.49], "Si98": [9.0, 8.44, 4.34], "Si103": [8.61, 3.78, 5.59], "Si107": [6.8, 4.76, 6.81], "Si109": [6.49, 4.3, 9.71], "I112": [8.8, 1.68, 7.65]}}, {"charge": "−1", "unpaired_electrons": 1, "carriers": "on or beside the defect", "lowest_of_the_charges_tried_at_fermi_levels": "above 3.20 eV", "formation_energy_in_r2scan_ev": 9.5, "correction_included_in_hse06_ev": -0.13, "bonds_of_the_added_I": "Si at 2.46, Si at 2.63, Si at 2.86, Si at 2.92 Å", "shortest_new_or_shortened_unbridged_contacts_between_the_films_cations": ["Si64–Si93 at 2.35 Å", "Si76–Si86 at 2.54 Å"], "atoms_with_most_spin": [{"atom": "Si86", "spin": 0.28, "from_the_added_atom_angstrom": 2.9, "bonds": "N at 1.69, N at 1.71, N at 1.73, Si at 2.54, I at 2.92 Å"}, {"atom": "Si76", "spin": 0.18, "from_the_added_atom_angstrom": 2.9, "bonds": "N at 1.71, N at 1.71, N at 1.85, N at 1.91, Si at 2.54, I at 2.86 Å"}, {"atom": "N48", "spin": 0.15, "from_the_added_atom_angstrom": 3.1, "bonds": "Si at 1.70, Si at 1.75, Si at 1.85 Å"}], "unpaired_electrons_tried_in_either_method": [1], "starts": {"HSE06": 1, "r²SCAN": 42}, "largest_force_ev_per_angstrom": 0.024, "relaxed_positions_of_atoms_that_moved_over_0.15_angstrom": {"N1": [0.64, 4.65, 7.73], "N3": [0.22, 0.09, 9.57], "N4": [8.07, 7.83, 5.67], "N5": [5.12, 1.55, 7.81], "N10": [9.47, 4.94, 9.57], "N13": [9.09, 4.47, 1.4], "N15": [9.18, 4.72, 4.19], "N16": [1.19, 1.86, 7.51], "N17": [7.69, 2.96, 9.88], "N21": [0.37, 3.04, 2.97], "N22": [3.0, 5.65, 7.82], "N28": [1.44, 10.63, 4.0], "N29": [0.02, 8.46, 4.43], "N30": [8.1, 2.49, 3.06], "N31": [10.04, 2.88, 5.45], "N32": [9.56, 1.9, 0.71], "N33": [3.09, 3.19, 8.73], "N34": [6.96, 3.22, 5.97], "N35": [8.25, 8.39, 2.81], "N41": [4.72, 9.38, 8.27], "N42": [5.76, 4.48, 8.18], "N46": [9.24, -0.6, 5.16], "N48": [6.83, 0.02, 9.44], "N49": [6.68, -0.34, 6.51], "N51": [0.79, 9.71, 6.82], "N52": [9.91, 0.17, 2.61], "N53": [7.2, 0.74, 1.24], "N57": [9.83, 7.08, 0.96], "N58": [8.51, 4.85, 6.98], "N60": [8.7, 9.37, 7.8], "N62": [6.45, 10.49, 3.47], "N63": [0.48, 2.98, 9.96], "Si64": [0.22, 10.18, 5.2], "Si66": [0.7, 10.56, 2.45], "Si69": [5.42, 2.51, 6.29], "Si72": [8.47, 7.74, 7.38], "Si76": [7.8, 1.32, 10.34], "Si77": [8.37, -0.48, 6.56], "Si81": [0.13, 4.04, 4.37], "Si85": [9.59, 1.79, 2.47], "Si86": [9.03, 10.09, 9.29], "Si87": [9.54, 3.57, -0.03], "Si92": [1.35, 3.27, 8.53], "Si93": [10.82, 1.53, 6.04], "Si94": [6.93, 9.94, 0.3], "Si96": [9.43, 8.67, 1.48], "Si98": [8.98, 8.48, 4.36], "Si100": [0.49, 1.56, 0.17], "Si101": [1.24, 0.25, 8.16], "Si103": [8.6, 3.79, 5.59], "Si107": [6.79, 4.74, 6.81], "Si109": [6.54, 4.24, 9.72], "I112": [8.76, 1.68, 7.67]}}], "notes_on_the_results": {"warnings": ["In Si₃N₄, in both HSE06 and r²SCAN, a longer search lowered a few sites of defects in place of N by 2 eV or more, as the network rebonded about them, so these formation energies are the least settled."]}}